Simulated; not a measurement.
{"formula": "HgZnTe2", "space_group": "P-4m2", "property": "Pockels effect", "method": {"name": "r²SCAN perturbation theory for χ⁽²⁾, the Raman tensors and the Born charges, and r²SCAN+rVV10 finite displacements for the vibrations at Γ, in a clamped cell at 0 K and at low optical frequency", "program": "The DFT code, with our own scripts for combining those by Veithen, Gonze and Ghosez's formula", "known_error": "The error of these figures isn't known, since our tests against measurement counted no such run."}, "notes": ["If spin–orbit coupling, which this response leaves out, makes the real gap narrower than r²SCAN's is without it, the electrons' response is probably larger, and if it closes or inverts the gap these values don't hold.", "The remaining notes are on the crystal's structure and ground state.", "The ground state's two gaps alone don't show whether spin–orbit coupling has inverted the bands.", "Without spin–orbit coupling, a narrow gap in r²SCAN+rVV10 of a compound of Sb, Te, Hg or Tl can be too wide as well as too narrow.", "With spin–orbit coupling a gap in r²SCAN+rVV10 is usually too narrow, unless the bands are inverted, so it needn't be nearer the real one than the gap without."], "caution": "Some of these results are doubtful; see the notes after them.", "structure": {"cell": {"a": 4.439, "c": 6.341}, "sites": [["Hg", "1a", 0, 0, 0], ["Zn", "1c", 0.5, 0.5, 0.5], ["Te", "2g", 0, 0.5, 0.2717]], "relaxed_in": "r²SCAN+rVV10", "starting_structure": "a calculated one from the Materials Project"}, "values": {"largest_r_pm_per_V": null, "largest_n3r_pm_per_V": null, "largest_n3r_over_the_permittivity_along_the_field_pm_per_V": null}, "ground_state": {"method": "r²SCAN+rVV10", "program": "dft", "energy_above_hull_meV_per_atom": 11, "magnetic_order": "none"}, "notes_on_the_results": {"notes": ["This run failed a check, so its figures are only in these notes, as calculated, and aren't given as values. In r²SCAN+rVV10 the least direct gap is only 0.51 eV, under our limit of 0.7 eV, below which a response of third order depends strongly on the gap, and may not be converged.", "The electrons' response keeps r²SCAN's own gap, which is about 0.5 eV on its k-mesh, though a mesh can miss the band edges. The cell is clamped, as above its acoustic resonances, so the part that a piezoelectric strain adds is left out.", "r in pm/V, with its electrons' and its ions' parts in brackets, and x, y and z along a, b and c: r₅₁ = +12.8 (+7.57, +5.22), r₁₃ = +7.87 (+7.41, +0.46), and symmetry gives the rest.", "The largest coefficient for any polarisation of the light and direction of the field is 13.4 pm/V, for light polarised at θ = 48° from z and φ = 0° from x, and a field at θ = 71° from z and φ = 0° from x. The clamped permittivity along that field is 16.9.", "Of that coefficient, taken as positive, the electrons give +8.45 pm/V and the ions +4.99. The ions' largest part comes from the vibration at 28 cm⁻¹ (+4.89 pm/V, with its kinetic energy 39% on Te, 37% on Hg and 24% on Zn).", "The electrons' refractive index n at low frequency is 3.242 for light polarised across c and 3.208 along it. A field E changes the refractive index n by −n³rE/2.", "The product n³r reaches 452 pm/V, for about the same light and field as r.", "The ratio of n³r to the clamped permittivity along the field reaches 27.0 pm/V, for light polarised at θ = 51° from z and φ = 0° from x, and a field at θ = 61° from z and φ = 0° from x. There n is 3.228, the clamped permittivity is 16.5, and r is 13.2 pm/V, of which the electrons give +8.64 pm/V and the ions +4.60. The ions' largest part comes from the vibration at 28 cm⁻¹ (+4.44 pm/V, with its kinetic energy 39% on Te, 37% on Hg and 24% on Zn).", "The remaining notes are on the crystal's structure and ground state.", "Another structure of this formula, one built by analogy in space group I-42d, lies 8 meV per atom below the crystal."]}, "run_times": {"this_property": ["r²SCAN DFPT Raman tensors and χ⁽²⁾ with their ground state (4 atoms, 100 k-points, 968-point k-mesh for the density and further k-points of its own for the field's response): 6.5 min on 16 vCPUs (AMD EPYC).", "r²SCAN+rVV10 finite-difference Γ-point phonons with their ground state (4 atoms, 294 k-points): 22 s on 16 vCPUs (AMD EPYC).", "r²SCAN DFPT permittivity and Born charges with their ground state (4 atoms, 294 k-points, further k-points of its own for the field's response): 58 s on 4 vCPUs (AMD EPYC).", "Together these used 1.9 vCPU-hours."]}}